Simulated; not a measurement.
{"formula": "C6H8Cl2N2Pd", "space_group": "P2/c", "property": "electric field gradients and quadrupole couplings", "method": {"name": "r²SCAN+rVV10", "program": "dft", "known_error": "In our tests on 74 crystals, 83 quadrupole couplings of various elements lay typically 10% from the measured ones, and within 25% four times in five, though small ones can be far off."}, "notes": ["The gradients are for atoms at rest. Vzz is the tensor's principal value of largest size. A coupling is the size of eQVzz/h, for the isotope's tabulated quadrupole moment Q (Stone, IAEA, INDC(NDS)-0833, 2021). A site's number counts its element's sites in the structure's order.", "Our tests had no ²H, and no ¹⁴N in a molecule. Where water or a CH₃, NH₃ or NH₄ group turns, a measured coupling is an average, and can be far smaller."], "caution": "The crystal's structure or ground state is in some doubt; see the notes after the results.", "values": {"sites": {"N": {"Vzz_1e21_V_per_m2": -3.86, "asymmetry": 0.77, "isotope": "14N", "quadrupole_coupling_size_MHz": 1.91, "highest_NQR_line_MHz": 1.8}, "H1": {"Vzz_1e21_V_per_m2": 2.82, "asymmetry": 0.06, "isotope": "2H", "quadrupole_coupling_size_MHz": 0.195, "highest_NQR_line_MHz": 0.149}, "H2": {"Vzz_1e21_V_per_m2": 3.06, "asymmetry": 0.07, "isotope": "2H", "quadrupole_coupling_size_MHz": 0.211, "highest_NQR_line_MHz": 0.162}, "H3": {"Vzz_1e21_V_per_m2": 3.18, "asymmetry": 0.07, "isotope": "2H", "quadrupole_coupling_size_MHz": 0.22, "highest_NQR_line_MHz": 0.169}, "H4": {"Vzz_1e21_V_per_m2": 2.86, "asymmetry": 0.07, "isotope": "2H", "quadrupole_coupling_size_MHz": 0.198, "highest_NQR_line_MHz": 0.152}, "Pd": {"Vzz_1e21_V_per_m2": null}, "C1": {"Vzz_1e21_V_per_m2": -2.82, "asymmetry": 0.33}, "C2": {"Vzz_1e21_V_per_m2": 3.07, "asymmetry": 0.1}, "C3": {"Vzz_1e21_V_per_m2": 2.47, "asymmetry": 0.3}, "Cl": {"Vzz_1e21_V_per_m2": 15.9, "asymmetry": 0.25, "Vzz_axis": "towards a neighbouring Pd", "isotope": "35Cl", "quadrupole_coupling_size_MHz": 31.4, "highest_NQR_line_MHz": 15.9}}}, "structure": {"cell": {"a": 6.931, "b": 10.367, "c": 6.566, "beta": 116.03}, "sites": [["N", "4g", 0.215, 0.1457, 0.313], ["H", "4g", 0.1943, 0.4081, 0.8129], ["H", "4g", 0.2763, 0.1376, 0.1965], ["H", "4g", 0.34, 0.1366, 0.4712], ["H", "4g", 0.3947, 0.3833, 0.3791], ["Pd", "2e", 0, 0.0002, 0.25], ["C", "4g", 0.1098, 0.2697, 0.2854], ["C", "4g", 0.1106, 0.5006, 0.2867], ["C", "4g", 0.2221, 0.3851, 0.3231], ["Cl", "4g", 0.2707, 0.1528, 0.8419]], "relaxed_in": "r²SCAN+rVV10", "starting_structure": "a measured one from the Crystallography Open Database"}, "ground_state": {"method": "r²SCAN+rVV10", "program": "dft", "energy_above_hull_meV_per_atom": 206, "magnetic_order": "none"}, "notes_on_the_results": {"notes": ["In 10²¹ V/m², Vzz comes out as −13.6 (asymmetry 0.12) at Pd. That isn't given as a value, since it's what is left of large parts that cancel, on which our codes have disagreed.", "By Löwdin's projections, Cl's p orbital along the axis of Vzz holds 1.68 electrons, and the two across it 1.94 each on average. These counts move charge from anions to cations, so they compare only between sites with like neighbours, and to about 0.03 electron. In our tests such counts followed large changes of a gradient, but not always those of about 10%.", "The remaining notes are on the crystal's structure and ground state.", "In our tests on crystals of molecules, so narrow a gap in r²SCAN+rVV10 was typically 25 to 40% narrower than HSE06's."]}, "run_times": {"this_property": ["r²SCAN+rVV10 single point with electric field gradients (38 atoms, 96 k-points): 15 s on 16 vCPUs (AMD EPYC).", "r²SCAN+rVV10 single point (38 atoms, 96 k-points): 23 s on 16 vCPUs (AMD EPYC).", "Together these used 10 vCPU-minutes."]}}